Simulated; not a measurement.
{"formula": "La3SnTe2", "space_group": "Immm", "property": "orbital make-up of the electronic states", "method": {"name": "r²SCAN+rVV10, with Löwdin's projections of the states", "program": "our DFT code", "known_error": "In our tests on 61 crystals, our DFT code and VASP agreed within 0.05 eV on a centre and 1 point on a share nine times in ten, but another choice of orbitals often changes a share by 10 to 60% of itself, and typically moves a centre by 0.1 eV, or by 0.3 for an early metal's d and 0.7 for a metal's p."}, "notes": ["Our DFT code projects the states on free atoms' orbitals, made orthogonal by Löwdin's method, and our own script averages over energy, so counts and shares are approximate.", "A shell's centre is the mean energy of the middle 80% of its filled states, over all its element's atoms, and its marks are the means around their 10% and 90% points. Its count includes its share of the bonds, so a formally empty shell has one too.", "Energies are from the Fermi level, and states are counted down to −12 eV, or −17 for La 5d, Sn 5s, Sn 5p, Te 5s and Te 5p. A shell may have gaps between its marks, so its centre is a mean and needn't be a level. Weight in a distant band can pull a mark far out, and the centre too.", "Densities of states are of both spins, and are converged to about 5%, except beside narrow peaks and in dips. Those at the Fermi level are averaged over about 0.1 eV, so beside a steep edge they take in its tail.", "The rest of the states lies in shells that aren't named, such as most elements' outer s, or in no orbital, as between the atoms. Most metals' empty p shells aren't projected on, so their neighbours' counts and shares take in part of that weight.", "The d shell of La is wide enough to take in part of the neighbours' states, so its weight in the filled states and at the Fermi level can be too high.", "The f shell of La is empty in the free atom, so its count is mixed in from other states, and its weight in the filled states and at the Fermi level depends much on the projection.", "These states are calculated without spin–orbit coupling, which would split Sn 5p and Te 5p."], "structure": {"cell": {"a": 4.619, "b": 6.492, "c": 13.804}, "sites": [["La", "2a", 0, 0, 0], ["La", "4i", 0, 0, 0.3389], ["Sn", "2d", 0.5, 0, 0.5], ["Te", "4j", 0.5, 0, 0.168]], "relaxed_in": "r²SCAN+rVV10", "starting_structure": "a calculated one from the Alexandria database"}, "values": {"filled_shells": {"La 5d": {"electrons_per_atom": 2.1, "centre_eV": -2.65, "lower_mark_eV": null, "upper_mark_eV": -0.6}, "La 4f": {"electrons_per_atom": 0.2, "centre_eV": -1.93, "lower_mark_eV": -4.3, "upper_mark_eV": -0.2}, "Sn 5s": {"electrons_per_atom": 1.4, "centre_eV": -6.92, "lower_mark_eV": -7.2, "upper_mark_eV": -6.1}, "Sn 5p": {"electrons_per_atom": 3.0, "centre_eV": -1.43, "lower_mark_eV": -2.3, "upper_mark_eV": -0.9}, "Te 5s": {"electrons_per_atom": 1.6, "centre_eV": -12.02, "lower_mark_eV": -12.2, "upper_mark_eV": -11.8}, "Te 5p": {"electrons_per_atom": 4.4, "centre_eV": -3.76, "lower_mark_eV": -4.5, "upper_mark_eV": -3.0}}, "states_at_the_fermi_level_per_eV_per_atom": 0.37, "mean_states_per_eV_per_atom_in_ranges_from_the_fermi_level": {"−1.5 to 0 eV": 0.52, "−0.3 to 0 eV": 0.3, "0 to 0.3 eV": 0.46, "0 to 1.5 eV": 1.39}, "shares_at_the_fermi_level_percent": {"La 5d": 70, "La 4f": 13, "Sn 5p": 7, "Te 5p": 5, "the rest": 5}, "states_at_the_fermi_level_per_eV_per_atom_of_its_element": {"La 5d": 0.52, "La 4f": 0.092, "Sn 5s": 0.003, "Sn 5p": 0.16, "Te 5s": 0.002, "Te 5p": 0.052}}, "ground_state": {"method": "r²SCAN+rVV10", "program": "our DFT code", "energy_above_hull_meV_per_atom": 0, "magnetic_order": "none"}, "notes_on_the_results": {"notes": ["Part of La 5d lies far down, among the s bands, which pull its lower mark down to −7.3 eV, so that isn't given as a value.", "Within 1.5 eV of the Fermi level the density of states, per eV and atom and averaged over about 0.1 eV, is highest (8.13) at the upper end of that range. Within 1.5 eV of the Fermi level it is lowest (0.16) at −0.60 eV."]}, "run_times": {"this_property": ["Our DFT code, r²SCAN+rVV10 single point with density of states (6 atoms, 8×8×8 k-mesh, 15×15×15 k-mesh for the density of states): 38 s on 16 vCPUs (AMD EPYC)."]}}